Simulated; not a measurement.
{"formula": "Cs2LiCo(CN)6", "space_group": "Fm-3m", "property": "elastic stiffness", "method": {"name": "r²SCAN, from the stresses under strains of about 1% with the atoms relaxed, at 0 K", "program": "dft", "known_error": "In our tests of r²SCAN on semiconductors and insulators without moments, the bulk modulus was typically 6% from the measured one (167 crystals), and the shear modulus 4%, mostly too high (57)."}, "notes": ["The constants are the independent ones, in Voigt's notation.", "The first three moduli are a polycrystal's, as Hill's means of Reuss's and Voigt's bounds, and they give the sound speeds and the Debye temperature. The hydrostatic bulk modulus is a single crystal's, in the limit of zero pressure. The minimum conductivity is Cahill's estimate of what vibrations alone would carry in the same solid fully disordered, at high temperature, and isn't the crystal's.", "An elastically stable crystal can still have unstable vibrations.", "The remaining notes are on the crystal's structure and ground state.", "The gap in r²SCAN is typically 20 to 30% too narrow, by our tests.", "r²SCAN puts the magnetic metals Cr, Fe and Co too low in energy beside many of their compounds, so this crystal's energy above the hull may be too high."], "caution": "Some of these results are doubtful; see the notes after them.", "values": {"bulk_modulus_GPa": 28.5, "shear_modulus_GPa": 8.4, "young_modulus_GPa": 22.9, "poisson_ratio": 0.37, "elastically_stable": true, "elastic_constants_GPa": {"C11": 51.5, "C12": 17.0, "C44": 4.9}, "density_g_per_cm3": 2.83, "hydrostatic_bulk_modulus_GPa": 28.5, "bulk_modulus_bounds_GPa": [28.5, 28.5], "shear_modulus_bounds_GPa": [6.9, 9.8], "universal_anisotropy_index": 2.1, "bulk_over_shear_modulus": 3.4, "young_moduli_along_x_y_z_GPa": [43.1, 43.1, 43.1], "linear_compressibilities_along_x_y_z_per_TPa": [11.7, 11.7, 11.7], "longitudinal_sound_speed_km_per_s": 3.75, "transverse_sound_speed_km_per_s": 1.72, "mean_sound_speed_km_per_s": 1.94, "debye_temperature_K": 221, "minimum_lattice_thermal_conductivity_W_per_m_K": 0.58}, "structure": {"cell": {"a": 10.463}, "sites": [["Cs", "8c", 0.25, 0.25, 0.25], ["Li", "4a", 0, 0, 0], ["Co", "4b", 0.5, 0.5, 0.5], ["C", "24e", 0.3213, 0, 0], ["N", "24e", 0.2103, 0, 0]], "relaxed_in": "r²SCAN", "starting_structure": "a calculated one from the Materials Project"}, "ground_state": {"method": "r²SCAN", "program": "dft", "energy_above_hull_meV_per_atom": 49, "magnetic_order": "none"}, "notes_on_the_results": {"notes": ["The crystal is so anisotropic that its polycrystal's shear modulus, and what follows from that, is only a rough guide."]}, "run_times": {"this_property": ["r²SCAN relaxation in a fixed cell for the elastic constants, 2 runs (16 atoms, 4×4×4 k-mesh, 4 steps): 13 to 16 s each on 16 vCPUs (AMD EPYC).", "r²SCAN relaxation in a fixed cell for the elastic constants (16 atoms, 4×4×4 k-mesh, 1 step): 11 s on 4 vCPUs (AMD EPYC).", "Together these used 8.5 vCPU-minutes."]}}